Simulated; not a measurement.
{"material": "amorphous SiO₂/largely crystalline HfO₂ with an oxide layer of 75% Lu and 25% V", "family": "dipole layers between amorphous silica and largely crystalline hafnia", "design": {"dopant": "Lu", "codopant": "V", "share": 25}, "added_cations_1e14_per_cm2": {"Lu": 5.44, "V": 1.81}, "method": "Learned potentials made this structure. NEP89 quenched the two films, and PET-MAD relaxed them, and then, with every mass set to 25 u, melted the middle of the stack at 5000 K, held it at 3200 K for 4.5 ps, cooled it to 1400 K in 9 ps and then to 100 K, and relaxed it. r²SCAN at 500 eV (PAW, Γ point, dipole correction) then relaxed it for up to 12 steps, towards 0.12 eV/Å. Atoms tagged 0 stayed where the potentials put them, and those tagged 2 moved as one body. The undoped stacks' and crystalline oxides' values were calculated beforehand in the DFT code, with the same PAW files. A threshold shift is the vacuum step of a blank, which is the same stack with a layer of HfO₂, less this stack's.", "check_against_measurements": "This method missed its check: for six elements, differences between mean shifts were 0.32 V off, where 0.25 was allowed and predicting no change gives 0.44. That supports a large change's direction, and not its size. The other quantities are unchecked. No measured shift was compared for Lu. No measured shift was compared for V.", "limits": "There is no silicon channel, gate metal or fixed charge, and the layer was put at the interface by hand. The potentials have no explicit long-range electrostatics. PET-MAD's energies favour large dipoles more than r²SCAN's do, so it probably exaggerates differences between layers. The slab's free faces can set its gap. The melt's height is fixed by an assumed volume for each oxide, which the added thickness mostly repeats.", "note": "This is one small glass. Its step scatters from glass to glass by 0.6 to 1.2 V, depending on the layer, so only the mean of many is a prediction. A state's shares are as the DFT code divides it among the atoms, and another division would give other shares.", "zero_of_the_shifts": "The blank only adds HfO₂ to HfO₂, which should shift nothing, yet its vacuum step lies 0.26 ± 0.05 V from that of the stack with no layer, for an unknown cause. So the zero of these shifts is unsure by about that much, and those from the blank were mostly more negative than the measured ones. This layer's mean shift is negative from the blank and positive from the stack with no layer, so the calculation doesn't show which way it moves a threshold.", "threshold_shift_of_all_cells_V": {"mean": -0.107, "standard_error": 0.081, "cells": 127, "mean_from_the_stack_with_no_layer": 0.166}, "left_out_of_the_mean_because": "the gap was under 0.2 eV", "r2SCAN": {"vacuum_step_hafnia_less_silica_eV": 0.562, "slab_gap_eV": 0.064, "highest_filled_state_shares": {"O": 0.95, "Si": 0.0, "Hf": 0.05, "Lu": 0.0, "V": 0.0}, "lowest_empty_state_shares": {"O": 0.25, "Si": 0.02, "Hf": 0.0, "Lu": 0.01, "V": 0.72}, "threshold_shift_V": -1.569, "largest_force_left_eV_per_angstrom": 0.147, "dopants": {"Lu": {"effective_coordination_number": 4.55, "oxygen_bond_angstrom": 2.16, "share_of_its_oxygens_on_Si": 0.5, "share_of_its_oxygens_on_Hf": 0.5}, "V": {"effective_coordination_number": 3.4, "oxygen_bond_angstrom": 1.724, "share_of_its_oxygens_on_Si": 0.43, "share_of_its_oxygens_on_Hf": 0.43}}, "Si_O_Si_bridges": 42, "oxygens_on_one_Si": 12, "O_O_bonds": 0}, "structure_from_the_learned_potentials": {"cell_angstrom": [10.5, 10.5, 29.0], "elements": "O Si O Si O O O O O O Si O Si O O O O Si O Si O O O Si O O Si O O O O Si Si Si O O Si O Si O O O O O O O Si Si Si O Si O Si Si O Si O O O O Si O Si Si O O O O O O Si O O Hf O O Hf Hf Hf Hf O Hf O O Hf O Hf Hf Hf Hf O Hf O O O Hf O O Hf Hf O O O O O O O O O O O Hf Hf O O O O O Hf O Hf Hf O Hf Hf O O O Hf O O O O O O O Hf O O O O O O O O O Lu Lu Lu Lu O O O O O O O V V O O Lu O O Lu O", "tags": "0111001110100100101001000110011000001110001100011101000001111011111110112112122221121222211112211221122221221212112122212112111222211211111212111111111111111111111111", "positions_angstrom": [[3.092, 1.121, 7.434], [9.591, 9.852, 10.172], [5.353, 5.866, 9.593], [7.148, 8.476, 10.956], [2.183, 6.984, 5.643], [3.866, 6.94, 7.684], [1.726, 2.213, 9.407], [2.194, 7.971, 10.776], [3.364, 9.961, 11.667], [9.058, 6.115, 8.352], [2.051, 9.552, 10.758], [5.565, 9.463, 7.276], [1.804, 0.98, 8.4], [0.251, 6.369, 10.437], [3.583, 2.873, 5.62], [0.832, 9.074, 6.282], [9.019, 0.766, 9.608], [8.568, 6.41, 6.842], [2.132, 10.141, 9.265], [7.041, 9.083, 7.837], [3.903, 4.361, 7.917], [9.31, 7.897, 13.816], [1.005, 6.893, 7.955], [4.42, 4.039, 6.403], [9.868, 6.897, 5.952], [9.817, 8.589, 9.153], [5.559, 2.707, 10.939], [9.535, 0.22, 5.273], [8.294, 2.97, 7.903], [2.192, 1.668, 11.996], [4.407, 5.092, 16.363], [8.001, 0.454, 5.806], [0.483, 0.132, 6.008], [3.167, 1.306, 5.829], [6.786, 10.088, 5.068], [8.024, 4.979, 6.219], [1.811, 6.413, 10.956], [9.09, 3.249, 10.374], [10.038, 3.294, 11.714], [7.524, 7.674, 7.084], [7.779, 2.079, 5.628], [0.487, 0.898, 7.455], [6.926, 8.914, 9.421], [9.477, 4.33, 12.833], [7.997, 10.326, 7.335], [5.934, 3.531, 6.61], [3.774, 6.914, 6.039], [8.262, 2.266, 9.402], [2.306, 2.749, 10.822], [0.457, 9.939, 11.125], [7.532, 3.424, 6.551], [5.083, 6.334, 12.276], [3.947, 5.738, 8.79], [5.308, 9.598, 5.679], [4.627, 8.132, 5.328], [0.841, 7.464, 6.431], [4.285, 0.281, 5.261], [6.656, 2.146, 9.844], [7.275, 6.834, 11.099], [8.553, 9.29, 11.33], [2.034, 1.319, 13.59], [4.343, 5.45, 5.575], [10.265, 6.982, 9.025], [5.959, 5.764, 11.097], [1.088, 3.772, 11.244], [2.0, 6.008, 12.497], [3.954, 2.989, 10.598], [2.772, 5.638, 9.905], [1.519, 2.531, 14.569], [1.712, 0.873, 5.197], [2.896, 5.676, 13.817], [6.2, 4.149, 11.424], [3.673, 3.228, 21.925], [6.412, 8.906, 18.057], [2.025, 5.559, 15.219], [8.874, 8.474, 23.88], [3.298, 7.094, 16.37], [10.171, 3.223, 23.508], [2.259, 8.476, 22.407], [4.923, 3.224, 23.509], [6.394, 10.224, 22.118], [2.78, 3.805, 16.2], [3.656, 1.017, 13.897], [8.923, 6.723, 21.922], [9.052, 10.068, 19.773], [8.873, 1.476, 23.88], [10.17, 6.723, 23.508], [10.172, 10.222, 23.509], [7.508, 1.474, 22.404], [1.232, 1.975, 18.809], [4.92, 9.586, 19.104], [7.76, 3.192, 19.708], [10.108, 5.74, 18.799], [8.923, 10.222, 21.922], [3.625, 8.476, 23.883], [6.239, 5.648, 16.999], [2.849, 8.917, 16.187], [3.624, 4.98, 23.884], [2.258, 4.977, 22.408], [1.336, 6.708, 19.592], [9.186, 2.241, 16.648], [0.815, 4.974, 23.93], [3.624, 1.477, 23.882], [8.874, 4.975, 23.88], [1.146, 6.726, 22.119], [2.394, 5.089, 20.278], [8.924, 3.224, 21.921], [6.067, 8.473, 23.928], [8.099, 10.091, 17.95], [6.396, 3.223, 22.119], [1.075, 3.337, 17.224], [4.922, 10.223, 23.509], [7.72, 0.96, 16.206], [7.523, 8.56, 20.143], [6.066, 1.473, 23.93], [2.643, 0.634, 17.982], [1.145, 3.224, 22.12], [1.145, 10.226, 22.12], [7.509, 4.974, 22.404], [7.79, 1.268, 20.26], [2.258, 1.475, 22.408], [8.58, 6.806, 19.708], [10.101, 8.152, 19.769], [7.508, 8.474, 22.405], [3.189, 10.172, 19.727], [6.912, 6.045, 15.037], [2.157, 6.609, 17.886], [3.673, 10.225, 21.924], [4.922, 6.723, 23.508], [6.394, 6.723, 22.117], [3.674, 6.726, 21.924], [7.44, 7.023, 18.022], [4.042, 2.35, 15.944], [0.816, 8.474, 23.932], [5.562, 3.123, 19.642], [3.268, 3.471, 18.308], [9.681, 4.137, 17.464], [9.755, 2.987, 19.174], [4.96, 5.45, 18.875], [0.816, 1.473, 23.932], [7.686, 5.072, 20.354], [6.066, 4.972, 23.93], [2.413, 1.497, 20.345], [7.589, 4.195, 17.825], [8.784, 0.456, 14.683], [3.742, 7.005, 14.283], [5.1, 2.763, 14.168], [8.895, 5.946, 14.112], [3.877, 0.181, 16.199], [9.824, 9.814, 13.307], [5.298, 7.56, 16.787], [1.233, 10.47, 13.846], [0.175, 0.396, 19.116], [9.659, 4.677, 15.551], [6.853, 2.396, 15.162], [5.968, 10.32, 16.602], [5.08, 9.605, 14.116], [4.744, 10.379, 12.678], [4.187, 4.146, 19.564], [3.688, 4.273, 13.771], [9.971, 1.878, 12.504], [5.717, 7.488, 13.889], [5.536, 1.601, 12.187], [2.284, 8.473, 20.209], [9.808, 2.67, 14.568], [6.038, 9.041, 11.966]]}, "structure_after_r2SCAN": {"cell_angstrom": [10.5, 10.5, 29.0], "elements": "O Si O Si O O O O O O Si O Si O O O O Si O Si O O O Si O O Si O O O O Si Si Si O O Si O Si O O O O O O O Si Si Si O Si O Si Si O Si O O O O Si O Si Si O O O O O O Si O O Hf O O Hf Hf Hf Hf O Hf O O Hf O Hf Hf Hf Hf O Hf O O O Hf O O Hf Hf O O O O O O O O O O O Hf Hf O O O O O Hf O Hf Hf O Hf Hf O O O Hf O O O O O O O Hf O O O O O O O O O Lu Lu Lu Lu O O O O O O O V V O O Lu O O Lu O", "tags": "0111001110100100101001000110011000001110001100011101000001111011111110112112122221121222211112211221122221221212112122212112111222211211111212111111111111111111111111", "positions_angstrom": [[3.092, 1.121, 7.434], [9.557, 9.897, 10.146], [5.361, 5.889, 9.577], [7.098, 8.562, 10.972], [2.183, 6.984, 5.643], [3.866, 6.94, 7.684], [1.716, 2.269, 9.342], [2.176, 8.042, 10.735], [3.301, 10.009, 11.763], [9.058, 6.115, 8.352], [2.01, 9.617, 10.806], [5.565, 9.463, 7.276], [1.804, 0.98, 8.4], [0.237, 6.426, 10.428], [3.583, 2.873, 5.62], [0.832, 9.074, 6.282], [8.986, 0.823, 9.596], [8.568, 6.41, 6.842], [2.16, 10.195, 9.308], [7.041, 9.083, 7.837], [3.903, 4.361, 7.917], [8.879, 8.221, 13.727], [1.005, 6.893, 7.955], [4.42, 4.039, 6.403], [9.868, 6.897, 5.952], [9.794, 8.623, 9.131], [5.524, 2.815, 10.91], [9.535, 0.22, 5.273], [8.294, 2.97, 7.903], [2.119, 1.727, 11.919], [4.239, 5.611, 16.427], [8.001, 0.454, 5.806], [0.483, 0.132, 6.008], [3.167, 1.306, 5.829], [6.786, 10.088, 5.068], [8.024, 4.979, 6.219], [1.799, 6.486, 10.931], [9.042, 3.336, 10.35], [9.982, 3.421, 11.691], [7.524, 7.674, 7.084], [7.779, 2.079, 5.628], [0.487, 0.898, 7.455], [6.91, 8.89, 9.404], [9.439, 4.52, 12.751], [7.997, 10.326, 7.335], [5.934, 3.531, 6.61], [3.774, 6.914, 6.039], [8.237, 2.316, 9.411], [2.248, 2.822, 10.768], [0.408, 10.008, 11.098], [7.532, 3.424, 6.551], [4.98, 6.432, 12.238], [3.947, 5.738, 8.79], [5.308, 9.598, 5.679], [4.627, 8.132, 5.328], [0.841, 7.464, 6.431], [4.285, 0.281, 5.261], [6.616, 2.239, 9.825], [7.23, 6.911, 11.176], [8.493, 9.392, 11.29], [1.922, 1.422, 13.531], [4.343, 5.45, 5.575], [10.251, 7.015, 9.014], [5.904, 5.85, 11.109], [1.041, 3.851, 11.188], [1.938, 6.12, 12.48], [3.915, 3.076, 10.589], [2.77, 5.684, 9.902], [1.423, 2.64, 14.473], [1.712, 0.873, 5.197], [2.815, 5.979, 13.84], [6.15, 4.238, 11.45], [3.414, 3.9, 21.856], [6.269, 9.469, 18.027], [1.911, 5.948, 15.212], [8.614, 9.146, 23.81], [3.148, 7.65, 16.277], [9.911, 3.895, 23.438], [2.0, 9.147, 22.338], [4.663, 3.895, 23.44], [6.135, 10.895, 22.048], [2.755, 4.241, 16.22], [3.589, 1.196, 13.818], [8.664, 7.394, 21.853], [8.875, 10.695, 19.757], [8.614, 2.148, 23.81], [9.911, 7.394, 23.438], [9.912, 10.894, 23.439], [7.248, 2.145, 22.335], [1.028, 2.669, 18.78], [4.565, 10.326, 18.705], [7.687, 3.836, 19.675], [9.902, 6.413, 18.677], [8.663, 10.894, 21.853], [3.365, 9.148, 23.814], [6.072, 6.199, 17.015], [2.828, 9.481, 15.918], [3.365, 5.652, 23.814], [1.999, 5.648, 22.339], [1.132, 7.361, 19.51], [9.002, 2.806, 16.67], [0.555, 5.645, 23.861], [3.365, 2.148, 23.813], [8.615, 5.647, 23.811], [0.886, 7.397, 22.05], [2.085, 5.733, 20.198], [8.665, 3.896, 21.852], [5.808, 9.144, 23.858], [7.968, 10.638, 17.924], [6.136, 3.895, 22.05], [0.905, 3.886, 17.062], [4.662, 10.894, 23.44], [7.69, 1.394, 16.189], [7.234, 9.188, 20.046], [5.807, 2.145, 23.861], [2.292, 1.202, 17.98], [0.886, 3.896, 22.051], [0.886, 10.897, 22.05], [7.249, 5.645, 22.335], [7.587, 1.926, 20.173], [1.998, 2.147, 22.339], [8.382, 7.438, 19.655], [9.868, 8.813, 19.75], [7.248, 9.146, 22.335], [2.946, 10.832, 19.72], [6.741, 6.376, 15.027], [1.977, 7.382, 17.807], [3.414, 10.896, 21.855], [4.662, 7.394, 23.439], [6.135, 7.395, 22.048], [3.414, 7.398, 21.854], [7.284, 7.625, 17.94], [3.982, 2.703, 15.94], [0.557, 9.146, 23.862], [5.342, 3.642, 19.591], [3.046, 4.005, 18.297], [9.534, 4.768, 17.358], [9.645, 3.71, 19.13], [4.756, 5.981, 18.934], [0.557, 2.145, 23.862], [7.451, 5.726, 20.277], [5.807, 5.644, 23.86], [2.233, 2.179, 20.292], [7.454, 4.793, 17.767], [8.922, 0.824, 14.817], [3.636, 7.357, 14.185], [5.014, 3.002, 14.157], [8.664, 6.211, 13.936], [3.813, 0.634, 16.59], [9.678, 10.114, 13.318], [5.106, 8.072, 16.809], [1.181, 10.532, 13.7], [-0.056, 1.123, 19.192], [9.539, 5.123, 15.407], [6.873, 2.723, 14.923], [5.95, 10.76, 16.456], [5.197, 9.891, 14.049], [4.642, 10.634, 12.71], [4.002, 4.657, 19.593], [3.611, 4.574, 13.926], [9.881, 2.029, 12.514], [5.637, 7.733, 13.772], [5.514, 1.706, 12.157], [2.058, 9.14, 20.15], [9.774, 3.015, 14.588], [5.938, 9.16, 11.884]]}, "run_times": ["melt and quench of 2 cells with the learned potential PET-MAD, 64 runs (166 atoms): 2,154 to 5,784 s each on 4 vCPUs (AMD EPYC, Intel Xeon).", "r²SCAN relaxation, 128 runs (166 atoms): 105 to 1,331 s each on 16 vCPUs (AMD EPYC, Intel Xeon).", "HSE06 single point, 4 runs (166 atoms): 448 to 877 s each on 16 vCPUs (AMD EPYC, Intel Xeon)."]}